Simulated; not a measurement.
{"formula": "BiCrTeO6", "space_group": "P-31c", "property": "magnetocrystalline anisotropy and orbital moments", "method": {"name": "r²SCAN with spin–orbit coupling, in the projected form, by second variation", "program": "dft", "known_error": "On insulators with first-row d³ or high-spin d⁵ ions in our tests, it missed the measured anisotropy by up to 0.35 meV per magnetic atom. On eight of those in the DFT code, second variation missed by up to 0.13 meV, which was half of that crystal's measured value, and gave the wrong sign for one with a tiny anisotropy. r²SCAN has no unique form for spins that can tilt. On 60 random magnets with small cells, in the DFT code but with older PAW data and coarser k-meshes, the spin–orbit part in its multicollinear form, which we trust less, differed from the projected form's by a median of 21%, and had the other sign for 6. In the projected form, second variation came within 10% of self-consistent runs for 56 of the 58 of those that had both."}, "notes": ["These values belong to the calculated collinear order, which may well not be the real one, and another order would have others.", "Spin–orbit coupling is added to the collinear state by second variation. In r²SCAN the spin moments within atomic spheres are Cr ±2.39 μB. This calculation leaves out the U, so its moments and gap differ from the ground state's. Without spin–orbit coupling, and on a rough k-mesh, the gap is about 2.3 eV.", "With so heavy an element, second variation can be a third off a self-consistent result.", "The anisotropy is for 0 K, and includes the dipolar energy. We haven't tested the orbital moments against measurements.", "The remaining notes are on the crystal's structure and ground state.", "In our tests on oxides, the gap in r²SCAN with a U missed measured ones by 0.5 eV on average, and was about as often too wide as too narrow.", "With spin–orbit coupling a gap in r²SCAN+U is usually too narrow, so it needn't be nearer the real one than the gap without.", "r²SCAN+U can choose the wrong magnetic order, or give one to a crystal that really has none."], "caution": "The crystal's structure or ground state is in some doubt; see the notes after the results.", "structure": {"cell": {"a": 5.179, "c": 9.972}, "sites": [["Bi", "2b", 0, 0, 0], ["Cr", "2c", "1/3", "2/3", 0.25], ["Te", "2d", "2/3", "1/3", 0.25], ["O", "12i", 0.008, 0.3732, 0.6426]], "relaxed_in": "r²SCAN+U (U = 1 eV on Cr)", "starting_structure": "a calculated one from the Materials Project"}, "values": {"anisotropy_constant_MJ_per_m3": -0.031, "anisotropy_energy_meV_per_magnetic_atom": -0.023, "easy_plane_at_right_angles_to": "[−0.02 0 1]", "direction_is_clear_of_the_known_error": false, "orbital_moments_μB": {"spins along [−0.02 0 1]": {"Cr": -0.031}, "spins along [120]": {"Cr": -0.031}}}, "ground_state": {"method": "r²SCAN+U", "program": "dft", "energy_above_hull_meV_per_atom": 0, "magnetic_order": "antiferromagnetic"}, "notes_on_the_results": {"notes": ["In the calculated order, spins are opposed in 2/3 of the Cr–Cr pairs at 5.18 Å and in 1/3 at 5.81 Å. The real crystal's pattern can be another.", "The spins come out lying in the plane at right angles to [−0.02 0 1]. Along [−0.02 0 1] they cost 0.0227 meV per magnetic atom more, so K = −0.0314 MJ/m³. K is less than semilocal functionals usually miss by in an insulator, so which direction is easier isn't settled. The order has less symmetry than the crystal, and this is for the domain whose spins are reversed by the shortest step along [110] and kept by that along a.", "In meV per magnetic atom, the energy along [120] less that along [−0.02 0 1] is made of −0.041 from spin–orbit coupling in second variation and +0.018 from the dipolar fields between the atoms (without a sample's shape). Half the change in each element's spin–orbit energy is Bi −0.065, Cr +0.005, Te +0.007, O +0.000. That splits what two elements cause together equally between them, and would add up to the first part if second order were exact.", "Orbital moments are means over a site's atoms, projected on orthogonalised (Löwdin) atomic orbitals, in second variation, and positive where parallel to the atom's spin.", "The dipolar part is summed over the spin density of the run without spin–orbit coupling. It leaves out each atom's field on itself, taking an atom to be all the points that lie nearest to it. With touching spheres as the atoms, it would be +0.022 meV per magnetic atom, in place of +0.018.", "In its projected form, r²SCAN sees the spin density only along the direction that is being tested, so a tilt of the spins away from that direction has no exchange field.", "The finest k-mesh has 192 points, with a smearing of 0.05 eV. The directions are compared by their free energies at that smearing. The PAW data and the cutoff, of 594 eV, are the defaults of the DFT code.", "The remaining notes are on the crystal's structure and ground state.", "The ground state's band edges weren't searched for again with spin–orbit coupling, so its gap with that may be too wide."]}, "run_times": {"this_property": ["r²SCAN single point (36 atoms, 24 k-points, spin-polarised): 20 s on 8 vCPUs (Intel Xeon).", "NumPy and SciPy, dipolar sum over the spin density: 16 s on 8 vCPUs (Intel Xeon).", "r²SCAN single point with force-theorem magnetic anisotropy, continued from the converged state, 2 runs (36 atoms, 24 k-points, spin-polarised): 80 s and 3.5 min (192-point k-mesh for the non-self-consistent bands) on 8 vCPUs (Intel Xeon).", "Together these used 44 vCPU-minutes."]}}